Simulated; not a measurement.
{"formula": "CsCuZrS3", "space_group": "Cmcm", "property": "the gap in a hybrid made for molecules, with unscreened exchange at long range", "method": {"name": "a long-range corrected hybrid, starting from the crystal as relaxed in r²SCAN", "program": "dft", "settings": {"hybrid": "CAM-B3LYP"}, "run_in": "CAM-B3LYP", "as_run": ["The DFT code calculated the crystal as relaxed in r²SCAN, with no atom moved, in CAM-B3LYP, which has 19% exact exchange at short range and 65% at long range, with parameters fitted to molecules."], "in_general": "CAM-B3LYP (Yanai et al., 2004) and LC-ωPBE (Vydrov and Scuseria, 2006) lack a crystal's screening. Spin–orbit coupling and zero-point motion are left out. Allowing for those, in our tests CAM-B3LYP's gaps were 1 to 3 eV too wide in semiconductors and main-group oxides, and LC-ωPBE's 4 to 5, reaching 5 and 7 with partly filled d shells. CAM-B3LYP was within about 1 eV in alkali halides and alkaline-earth fluorides. The DFT code gives the levels and the moments. Our own scripts find the band edges, taking levels between the k-mesh's points from a like hybrid of shorter range."}, "notes": ["The DFT code calculated the crystal as relaxed in r²SCAN, with no atom moved, in CAM-B3LYP, which has 19% exact exchange at short range and 65% at long range, with parameters fitted to molecules."], "values": {"band_gap_by_CAM-B3LYP_in_eV": 4.19}, "structure": {"cell": {"a": 3.786, "b": 15.514, "c": 9.86}, "sites": [["Cs", "4c", 0, 0.258, 0.25], ["Cu", "4c", 0, 0.5338, 0.25], ["Zr", "4a", 0, 0, 0], ["S", "4c", 0, 0.9459, 0.25], ["S", "8f", 0, 0.3901, 0.5521]], "relaxed_in": "r²SCAN", "starting_structure": "a calculated one from the Alexandria database"}, "notes_on_the_results": {"notes": ["Band gap (CAM-B3LYP): 4.19 eV, direct, at Γ. r²SCAN's own gap is 0.87 eV, and direct."]}, "run_times": {"this_calculation": ["CAM-B3LYP single point (12 atoms, 81 k-points): 3.0 min on 16 vCPUs (AMD EPYC).", "The DFT code, double-range-separated hybrid single point with band energies (12 atoms, 81 k-points, bands at 5 k-points): 6.9 min on 16 vCPUs (Intel Xeon).", "Together these used 2.6 vCPU-hours."]}}